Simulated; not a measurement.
{"step": "CH3CH2OH* → CH3CHOH* + H*", "covered_by": "hfac*, 2 in the cell, or 1.3 a nm²", "abbreviations": {"hfac": "hexafluoroacetylacetonate, C5HO2F6"}, "face": "Ru(0001)", "about": "Part of a network of reactions for the thermal atomic layer deposition of Ru on itself. The slab was cut from the crystal at rev-vdW-DF2's lattice (a = 2.711, c = 4.276 Å), and is 6.4 Å thick, with its lowest 50% of atoms held. In rev-vdW-DF2's tests of this slab with Cl, CO and an adatom, a finer k-mesh than the energies' moved an energy of adsorption by up to 0.01 eV (0.5%), a wider cell (where the site was the same) by 0.01 eV (0.6%), and more held layers by 0.07 eV (3.3%), where the percentages are of those energies' mean size.", "method": "Plane-wave PAW DFT in our DFT code. rev-vdW-DF2 made the structures and vibrations, from starts that learned potentials proposed, and r²SCAN+rVV10, optB88-vdW and RPBE are single points on those structures. optB88-vdW is close kin to rev-vdW-DF2, so their agreement shows little. RPBE has no dispersion, so it binds large fragments too weakly, to the slab and to each other. A star marks what is adsorbed. Energies are electronic, with no zero-point energy unless they say so. PET-MAD ran with D3 dispersion. The slab is Ru100, with its lowest 50 atoms held, in a cell of 1.59 nm² by 25 Å, with a dipole correction. Its k-mesh is 2×2 shifted for structures and 3×3 shifted for energies, which are extrapolated from a Gaussian smearing of 0.2 eV. Each energy had a search for lower electronic states. rev-vdW-DF2's also tested for a magnet, and the other methods have spin only where it found one. In a bond or a structure the slab's atoms are marked (s) and the layer's (l), and z is from the slab's highest atom under the layer alone. Atoms count as bonded within 1.22 times the sum of their covalent radii plus 0.1 Å, and hollows of different stacking aren't told apart. Wavenumbers are with the slab held still, so by the reduced mass the stretch of a bond to one of its atoms is too low, by up to about half where that atom is much the lighter. The layer is held still too, so the stretch of a heavy atom's bond to one of its light atoms can be several times too low. The layer's copies are spectators, and whatever the equation names is added to them. Every structure has that same count, which stay whole on the slab but are arranged anew, and its energy is taken against the layer alone, as its own search arranged it, which needn't be the lowest way. What is added can squeeze the spectators into the rest of a small cell, which can cost more than on a wide face at this coverage. Only a metal atom that is added, bare or in a complex, may bond to spectators, and not if one of its ligands is their like. Any other bond to one counts as another species, and so as another step. Whether such a layer would form, or last at a process's temperature, isn't tested here. Each reactant and product is at its lowest found, in a cell of its own with the whole layer.", "the_layer_alone_in_rev-vdW-DF2": {"copies_by_their_bonds": {"C to 1 Ru (×2); C to 2 Ru; O to 2 Ru (×2)": 2}}, "search": "The learned potential PET-MAD began 18 scans and 40 guesses with the bonds half made, tried tops in 112 further arrangements of the spectators, and refined the lowest. DFT tried 3 of its lowest paths, and a lower one may exist. Moves between sites, of the spectators too, are taken to be faster than the step.", "known_errors": ["Against 15 barriers of small molecules on Ru, Rh, Ir and NiAl, derived from measurements (three are those of functionals that match molecular beams, one of them RPBE), the mean absolute error was 0.41 eV (46% of the mean size) in rev-vdW-DF2, 0.50 (55%) in r²SCAN+rVV10, 0.35 (39%) in optB88-vdW and 0.16 (18%) in RPBE. On average rev-vdW-DF2 put the 7 from the gas 0.56 eV (77%) too low, the 5 splittings on the surface 0.29 eV (31%) too low and the 3 recombinations 0.28 eV (22%) too high. In rev-vdW-DF2, 29 differences between them of over 0.2 eV (0.87 on average) were 58% off, and 86% had the right sign. So rev-vdW-DF2 missed our pass mark (0.2 eV and 25%, with differences under 50% off and 85% right in sign). RPBE met it. Trends between faces are barely tested. No measured case had a halogen, a precursor or a large ligand, or was on Mo or a silicide.", "That check is of clean faces. Among spectators only two values were checked, water's binding among O on Ru and CO's barrier to burning among O on Rh (with 0.44 of a layer, against the measured 0.5), and the mean absolute error was 0.18 eV (20% of the mean size) in rev-vdW-DF2, 0.33 (37%) in r²SCAN+rVV10, 0.18 (21%) in optB88-vdW and 0.27 (30%) in RPBE. These are too few for a pass.", "A lower arrangement may exist. A fragment that is no step's reactant has seldom had such a start.", "Of 161 random states and tops on covered faces, a search twice as long from another seed found one lower by over 0.1 eV for 29 (18%), by 1.12 eV at most, and only a higher one for 25. It found one for 1 of the 2 that had none.", "In 14 random cases with no spin in the narrower cells, VASP's r²SCAN+rVV10 gave the saddles' heights over their two ends within 0.008 eV of this program's on average (1.0% of their mean size), and 0.04 eV at worst."], "outcome": "The top is a saddle that was converged on DFT's forces, with a negative curvature along its mode. DFT relaxations from its two sides gave the structures before and after it. Those could stop at 0.05 eV/Å, so either may be a shelf and no true minimum.", "top_above_the_reactants_eV": {"covered": {"rev-vdW-DF2": 0.85, "r²SCAN+rVV10": 0.83, "optB88-vdW": 1.02, "RPBE": 1.04, "range": "0.21 eV, 22% of their mean size (0.19 eV without RPBE)"}, "clean": {"rev-vdW-DF2": 0.63, "r²SCAN+rVV10": 0.63, "optB88-vdW": 0.75, "RPBE": 0.83}}, "top_above_the_free_molecule_eV": {"covered": {"rev-vdW-DF2": -0.49, "r²SCAN+rVV10": -0.66, "optB88-vdW": -0.45, "RPBE": 0.71, "range": "1.37 eV, 237% of their mean size (0.21 eV without RPBE)", "signs": "differ, but only by RPBE's"}, "clean": {"rev-vdW-DF2": -0.2, "r²SCAN+rVV10": -0.39, "optB88-vdW": -0.12, "RPBE": 0.8}}, "top_above_the_products_eV": {"covered": {"rev-vdW-DF2": 0.78, "r²SCAN+rVV10": 0.85, "optB88-vdW": 0.83, "RPBE": 0.72, "range": "0.13 eV, 16% of their mean size (0.07 eV without RPBE)"}, "clean": {"rev-vdW-DF2": 0.86, "r²SCAN+rVV10": 0.94, "optB88-vdW": 0.82, "RPBE": 0.73}}, "reaction_energy_eV": {"covered": {"rev-vdW-DF2": 0.07, "r²SCAN+rVV10": -0.02, "optB88-vdW": 0.19, "RPBE": 0.32, "range": "0.34 eV, 227% of their mean size (0.21 eV without RPBE)", "signs": "too near zero to tell"}, "clean": {"rev-vdW-DF2": -0.22, "r²SCAN+rVV10": -0.31, "optB88-vdW": -0.07, "RPBE": 0.09}}, "rise_of_the_top_from_the_clean_face_eV": {"rev-vdW-DF2": -0.29, "r²SCAN+rVV10": -0.28, "optB88-vdW": -0.32, "RPBE": -0.09, "range": "0.23 eV, 94% of their mean size (0.04 eV without RPBE)", "signs": "agree"}, "rates": {"about": "By transition-state theory, at kT/h over the highest in free energy of the top and the two sides, with no tunnelling, diffusion or count of equivalent paths. Where two fragments meet, a constant is per site, and is to be multiplied by both coverages. The adsorbate's atoms vibrate harmonically on a rigid slab, with imaginary modes and those under 50 cm⁻¹ raised to that, which understates the entropy of what is loosely bound. They leave out the layer's own vibrations and the entropy of its arrangements.", "°C": [200, 300, 400], "forward": {"rev-vdW-DF2_zero_point_change_to_the_top_eV": -0.18, "rev-vdW-DF2_prefactor_over_the_top_at_300_°C_per_s": "1.6e+12", "log10_rate_constant_per_s": {"rev-vdW-DF2": [5.0, 6.3, 7.3], "r²SCAN+rVV10": [5.2, 6.5, 7.4], "optB88-vdW": [3.2, 4.8, 6.0], "RPBE": [2.9, 4.6, 5.8], "range": [2.3, 1.9, 1.6], "range_without_RPBE": [2.0, 1.7, 1.4]}}, "backward": {"rev-vdW-DF2_zero_point_change_to_the_top_eV": -0.02, "rev-vdW-DF2_prefactor_over_the_top_at_300_°C_per_s": "1.3e+13", "log10_rate_constant_per_s": {"rev-vdW-DF2": [4.9, 6.4, 7.5], "r²SCAN+rVV10": [4.2, 5.8, 6.9], "optB88-vdW": [4.4, 6.0, 7.1], "RPBE": [5.6, 7.0, 7.9], "range": [1.4, 1.2, 1.0], "range_without_RPBE": [0.7, 0.6, 0.6]}}, "from_the_gas": {"about": "Of an ideal gas that is trapped at every collision, and then either leaves or takes this step, on 15 sites a nm². It assumes a free way to where the path begins, which may be a ready hole in the layer, so the real chance may be orders of magnitude lower.", "collisions_per_site_and_s_at_10_Pa": [12000.0, 11000.0, 10000.0], "log10_chance_per_collision_if_the_way_in_is_free": {"rev-vdW-DF2": [0.0, -0.1, -0.3], "r²SCAN+rVV10": [0.0, 0.0, 0.0], "optB88-vdW": [0.0, -0.2, -0.5], "RPBE": [-11.2, -10.0, -9.1], "range": [11.2, 10.0, 9.1], "range_without_RPBE": [0.0, 0.2, 0.5]}}}, "in_rev-vdW-DF2": {"apart": {"CH3CH2OH*": "O to 1 Ru", "CH3CHOH*": "C to 1 Ru; O to 1 Ru", "H*": "H to 3 Ru"}, "along_the_path": {"before": {"eV_against_the_top_on_the_structures_mesh": -0.81, "parting_C5–H7_Å": 1.1, "bonded": "O to 1 Ru"}, "top": {"eV_against_the_top_on_the_structures_mesh": 0.0, "parting_C5–H7_Å": 1.59, "bonded": "C to 1 Ru; H to 1 Ru; O to 1 Ru"}, "after": {"eV_against_the_top_on_the_structures_mesh": -0.34, "parting_C5–H7_Å": 2.27, "bonded": "C to 1 Ru; H to 3 Ru; O to 1 Ru"}}, "at_the_top": {"bonds_to_the_slab_Å": {"C5–Ru(s)": [2.36], "H7–Ru(s)": [1.71], "O8–Ru(s)": [2.2]}, "own_bonds_Å": {"C1–H2": 1.1, "C1–H3": 1.1, "C1–H4": 1.1, "C1–C5": 1.51, "C5–H6": 1.1, "C5–O8": 1.44, "O8–H9": 0.98}, "bader_charge_e": -0.02, "bader_charges_e": {"C1": 0.02, "H2": 0.04, "H3": 0.01, "H4": 0.03, "C5": 0.28, "H6": 0.13, "H7": -0.07, "O8": -1.04, "H9": 0.59}, "work_function_eV": {"the_layer_alone": 5.59, "with_it": 5.21}, "wavenumbers_cm-1": "876i 85 113 172 233 253 273 384 442 535 563 801 934 1003 1032 1107 1213 1308 1355 1425 1429 1658 2918 2979 2998 3019 3507", "to_the_nearest_spectators_Å": ["H6–O(l) 1.99", "H9–O(l) 2.29"], "structure_Å": "C1 0.00 0.00 3.32; H2 1.09 -0.04 3.43; H3 -0.36 -1.03 3.14; H4 -0.43 0.38 4.26; C5 -0.36 0.94 2.19; H6 0.02 1.96 2.36; H7 0.27 -0.10 1.16; O8 -1.79 1.04 2.01; H9 -2.26 0.27 2.39; Ru(s) 0.42 1.11 -0.03; Ru(s) -2.23 1.16 -0.14; O(l) 0.48 3.74 1.61; O(l) -4.41 -0.08 1.65"}}, "notes": ["Some of the clean face's values are from a cell of another width."], "doubts": ["The barrier to getting through the layer from the gas has no estimate here, and may be what limits this step."], "run_times": ["a search for a fragment's layers with the learned potential PET-MAD (212 atoms): 6,185 s on 16 vCPUs (AMD EPYC).", "anneals by molecular dynamics, and relaxations with a learned potential, and not DFT (128 atoms): 89 s on one shared H100.", "relaxations with a learned potential, and not DFT (128 atoms): 2 s on one shared H100.", "rev-vdW-DF2 relaxation of a slab in our DFT code, 4 runs (128 atoms): 179 to 399 s each on 16 vCPUs (AMD EPYC, Intel Xeon).", "a run of our DFT code that needed more memory (128 atoms): 363 s on 16 vCPUs (AMD EPYC).", "rev-vdW-DF2 single point on a slab in our DFT code, with a search for lower electronic states (128 atoms): 447 s on 32 vCPUs (AMD EPYC).", "a search for a fragment's poses with the learned potential PET-MAD (109 atoms): 677 s on 16 vCPUs (AMD EPYC).", "a search for a step's saddles with the learned potential PET-MAD, 2 runs (109 to 137 atoms): 2,238 to 3,375 s each on 16 vCPUs (Intel Xeon).", "a search for a fragment's poses among spectators with the learned potential PET-MAD (137 atoms): 538 s on 16 vCPUs (AMD EPYC).", "rev-vdW-DF2 search for a saddle and its ends in our DFT code, with the learned potential PET-MAD choosing the steps (137 atoms): 2,440 s on 16 vCPUs (Intel Xeon).", "rev-vdW-DF2 single point on a slab in our DFT code, with a search for lower electronic states, 3 runs (128 to 137 atoms): 69 to 1,401 s each on 16 vCPUs (AMD EPYC, Intel Xeon).", "r²SCAN+rVV10 single point on a slab in our DFT code, with a search for lower electronic states, 2 runs (128 to 137 atoms): 574 to 638 s each on 16 vCPUs (Intel Xeon).", "optB88-vdW single point on a slab in our DFT code, with a search for lower electronic states, 2 runs (128 to 137 atoms): 141 to 159 s each on 16 vCPUs (AMD EPYC).", "RPBE single point on a slab in our DFT code, with a search for lower electronic states, 2 runs (128 to 137 atoms): 81 to 119 s each on 16 vCPUs (AMD EPYC).", "rev-vdW-DF2 force constants of an adsorbate by finite differences in our DFT code, 2 runs (137 atoms): 853 to 1,570 s each on 16 vCPUs (AMD EPYC)."]}